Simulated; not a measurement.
{"formula": "Li2B4O7", "space_group": "I4_1cd", "property": "the elastic constants, and the bulk, shear and Young's moduli, in a hybrid", "method": {"name": "small strains in a hybrid, starting from the crystal as relaxed in B3LYP", "program": "dft", "run_in": "B3LYP", "as_run": ["The DFT code strained the relaxed crystal in B3LYP. Its stresses are corrected for a coarse k-mesh by runs of r²SCAN."], "by_quantity": ["bulk modulus: B3LYP, Hill's mean"], "in_general": "The crystal is strained slightly along each independent direction, in the hybrid that relaxed it and its own magnetic order. Each cell's atoms are relaxed on a coarse k-mesh, and r²SCAN's change of stress on a fine one corrects for that, except in a magnetic or correlated insulator, or where a strain nearly closes r²SCAN's gap. The moduli are Hill's means at 0 K. The DFT code relaxes the crystal and each strained cell's atoms, and gives the stresses. Our own scripts combine them and fit the constants."}, "notes": ["The DFT code strained the relaxed crystal in B3LYP. Its stresses are corrected for a coarse k-mesh by runs of r²SCAN."], "values": {"bulk_modulus_in_GPa": 44, "shear_modulus_in_GPa": 44, "Young's_modulus_in_GPa": 99}, "structure": {"cell": {"a": 9.513, "c": 10.977}, "sites": [["Li", "16b", 0.1739, 0.1853, 0], ["B", "16b", 0.0453, 0.1145, 0.756], ["B", "16b", 0.0764, 0.3307, 0.6224], ["O", "8a", 0, 0, 0.1821], ["O", "16b", 0.0653, 0.3473, 0.1013], ["O", "16b", 0.0781, 0.1731, 0.324], ["O", "16b", 0.1239, 0.2231, 0.6921]], "relaxed_in": "B3LYP", "starting_structure": "a measured one from the Crystallography Open Database"}, "notes_on_the_results": {"notes": ["Elastic constants in GPa (atoms relaxed under strains of about 1%, x along a and y in the plane of a and b): C₁₁ = 127, C₁₂ = 13.5, C₁₃ = 28.4, C₃₃ = 44.2, C₄₄ = 58.2, C₆₆ = 56.9.", "A polycrystal, by Hill's mean: bulk modulus 44.4 GPa, shear modulus 43.7 GPa, Young's modulus 98.7 GPa, Poisson's ratio 0.13.", "Held at the hybrid's lattice and not its own, and with its atoms relaxed, r²SCAN gives a bulk modulus of 36.9 GPa and a shear modulus of 42.3 GPa."]}, "run_times": {"this_calculation": ["r²SCAN relaxation in a fixed cell for the elastic constants, 5 runs (52 atoms, 45 k-points): from 20 s (6 steps) to 1.7 min (5 steps) on 16 vCPUs, summing to 3.8 min.", "B3LYP relaxation in a fixed cell for the elastic constants, 4 runs (52 atoms, 2×2×2 k-mesh, 4 steps): 30 to 94 s each on 16 vCPUs (Intel Xeon), summing to 4.0 min.", "r²SCAN single point for the elastic constants, 4 runs (52 atoms, 2×2×2 k-mesh): 13 to 19 s each on 4 vCPUs (Intel Xeon), summing to 59 s.", "r²SCAN single point for the elastic constants, 4 runs (52 atoms, 45 k-points): 8 to 26 s each on 16 vCPUs, summing to 60 s.", "Together these used 2.4 vCPU-hours."]}}